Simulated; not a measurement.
{"material": "amorphous Hf₀.₇Ga₀.₃O₁.₁₃N₀.₄₈ on GaN", "family": "amorphous insulators on GaN and silicon carbide", "design": {"channel": "GaN", "host": "Hf", "guest": "Ga", "share": 0.3, "nitrogen": 0.3}, "what": "one periodic stack of amorphous Hf₀.₇Ga₀.₃O₁.₁₃N₀.₄₈ and GaN(0001), with two interfaces", "formula": "Ga133Hf30H18N143O54", "method": "Quenched from the melt with the learned potential PET-MAD, and partly relaxed in r²SCAN with the channel's inner planes held. The barriers use this stack's line-up, HSE06 edges for the channel, and dielectric-dependent PBE0 edges for the vibrating glass. The channel is two mirrored halves, whose backs are capped with hydrogen and face each other across a gap.", "check_against_measurements": {"summary": "Barriers for holes were compared with 18 photoemission values from three groups, mostly of simple oxides on GaN. A change of insulator within one group's values was 0.63 eV off, against 1.03 eV for predicting no change, but among the metal oxides alone it was hardly better than predicting no change. Barriers for electrons failed the same check (1.6 eV off, no better than no change), and oxynitrides, the interface's own dipole and the other properties are unchecked.", "properties": {"barrier for holes": {"bar": "missed, with an error in a change of 0.63 eV, where 0.5 was allowed and predicting no change gives 1.03", "least_change_taken_as_resolved": "0.65 eV"}}, "failed": {"barrier for electrons": "an error in a change of 1.63 eV, against a bar of 0.50 and 1.60 for predicting no change"}}, "known_limit": "Against 12 measured cases on GaN and SiC, ten of this method's conduction edges were within about 0.8 eV, as often high as low. MgO's was about 3 eV too low, and that of an oxide of Al and Ti 1.5 eV too high. So a change in the barrier for electrons between insulators was no better than predicting none.", "caveats": ["By our own rule, a cell is partly crystallised if its cations' strongest Bragg peak is over half a perfect crystal's. Glassy ones have 0.15 to 0.4 of it, and some lie between.", "The hybrid's gaps of these glasses can miss those of real films by about 2 eV either way. Silica's is 9.9 eV against a measured 8.9 (Afanas'ev and Stesmans, 2000), and MgO's barriers on GaN are 2.3 eV for holes and 0.1 for electrons, against a measured 1.2 and 2.8 (Supardan and colleagues, 2019)."], "against_photoemission": "This very pair wasn't compared. In the check's HfO₂ on GaN, the barrier for holes is 0.31 eV above the median of 2 series of measurements (whose values span 1.3 eV). Nitrogen moves the valence edge, and this design may miss by another amount.", "quench_ps": 13.8, "partly_crystallised": false, "strongest_bragg_peak_of_the_cations": 0.307, "barriers_ev": {"electrons": 1.289, "holes": 0.085}, "r2scan_gap_at_one_k_point_ev": 1.905, "largest_force_left_ev_angstrom": 0.061, "structure_from_learned_potential": {"lattice_angstrom": [[9.567, 5.524, 0.0], [-9.567, 5.524, 0.0], [0.0, 0.0, 44.481]], "sites_fractional": [["Ga", 0.0008, 0.4964, 0.6292], ["Ga", 0.1667, 0.8297, 0.6322], ["Ga", 0.9986, 0.9994, 0.6345], ["Ga", 0.1697, 0.3287, 0.6322], ["Ga", 0.3342, 0.665, 0.6302], ["Ga", 0.3344, 0.1628, 0.6309], ["Ga", 0.5029, 0.4951, 0.6312], ["Ga", 0.6718, 0.8328, 0.629], ["Ga", 0.4995, 0.9961, 0.6288], ["Ga", 0.6701, 0.3308, 0.631], ["Ga", 0.8348, 0.6637, 0.6306], ["Ga", 0.8324, 0.1619, 0.6297], ["N", 0.1678, 0.6646, 0.6163], ["N", 0.3317, 0.9954, 0.6162], ["N", 0.1662, 0.1616, 0.6175], ["N", 0.3351, 0.4976, 0.6169], ["N", 0.5014, 0.8295, 0.6158], ["N", 0.5023, 0.3286, 0.6165], ["N", 0.6684, 0.6636, 0.6165], ["N", 0.8371, 0.9994, 0.6157], ["N", 0.6665, 0.1642, 0.6162], ["N", 0.8349, 0.4982, 0.6159], ["N", 0.0007, 0.8329, 0.6176], ["N", 0.0028, 0.3292, 0.6168], ["Ga", 0.1671, 0.6671, 0.5723], ["Ga", 0.3325, 0.9993, 0.5724], ["Ga", 0.1659, 0.1655, 0.5732], ["Ga", 0.3334, 0.4994, 0.5728], ["Ga", 0.5001, 0.8326, 0.5719], ["Ga", 0.5002, 0.3325, 0.5726], ["Ga", 0.6669, 0.666, 0.5724], ["Ga", 0.8348, 0.0001, 0.5722], ["Ga", 0.6668, 0.1667, 0.5721], ["Ga", 0.8334, 0.5, 0.5721], ["Ga", 0.0003, 0.8341, 0.5733], ["Ga", 0.001, 0.3327, 0.5725], ["N", 0.0, 0.5, 0.558], ["N", 0.1667, 0.8333, 0.558], ["N", 0.0, 0.0, 0.558], ["N", 0.1667, 0.3333, 0.558], ["N", 0.3333, 0.6667, 0.558], ["N", 0.3333, 0.1667, 0.558], ["N", 0.5, 0.5, 0.558], ["N", 0.6667, 0.8333, 0.558], ["N", 0.5, 0.0, 0.558], ["N", 0.6667, 0.3333, 0.558], ["N", 0.8333, 0.6667, 0.558], ["N", 0.8333, 0.1667, 0.558], ["Ga", 0.0, 0.5, 0.514], ["Ga", 0.1667, 0.8333, 0.514], ["Ga", 0.0, 0.0, 0.514], ["Ga", 0.1667, 0.3333, 0.514], ["Ga", 0.3333, 0.6667, 0.514], ["Ga", 0.3333, 0.1667, 0.514], ["Ga", 0.5, 0.5, 0.514], ["Ga", 0.6667, 0.8333, 0.514], ["Ga", 0.5, 0.0, 0.514], ["Ga", 0.6667, 0.3333, 0.514], ["Ga", 0.8333, 0.6667, 0.514], ["Ga", 0.8333, 0.1667, 0.514], ["N", 0.1667, 0.6667, 0.4996], ["N", 0.3333, 1.0, 0.4996], ["N", 0.1667, 0.1667, 0.4996], ["N", 0.3333, 0.5, 0.4996], ["N", 0.5, 0.8333, 0.4996], ["N", 0.5, 0.3333, 0.4996], ["N", 0.6667, 0.6667, 0.4996], ["N", 0.8333, 1.0, 0.4996], ["N", 0.6667, 0.1667, 0.4996], ["N", 0.8333, 0.5, 0.4996], ["N", 0.0, 0.8333, 0.4996], ["N", 1.0, 0.3333, 0.4996], ["Ga", 0.1667, 0.6667, 0.4556], ["Ga", 0.3333, 1.0, 0.4556], ["Ga", 0.1667, 0.1667, 0.4556], ["Ga", 0.3333, 0.5, 0.4556], ["Ga", 0.5, 0.8333, 0.4556], ["Ga", 0.5, 0.3333, 0.4556], ["Ga", 0.6667, 0.6667, 0.4556], ["Ga", 0.8333, 1.0, 0.4556], ["Ga", 0.6667, 0.1667, 0.4556], ["Ga", 0.8333, 0.5, 0.4556], ["Ga", 0.0, 0.8333, 0.4556], ["Ga", 1.0, 0.3333, 0.4556], ["N", 0.0, 0.5, 0.4412], ["N", 0.1667, 0.8333, 0.4412], ["N", 0.0, 0.0, 0.4412], ["N", 0.1667, 0.3333, 0.4412], ["N", 0.3333, 0.6667, 0.4412], ["N", 0.3333, 0.1667, 0.4412], ["N", 0.5, 0.5, 0.4412], ["N", 0.6667, 0.8333, 0.4412], ["N", 0.5, 0.0, 0.4412], ["N", 0.6667, 0.3333, 0.4412], ["N", 0.8333, 0.6667, 0.4412], ["N", 0.8333, 0.1667, 0.4412], ["Ga", 0.0, 0.5, 0.3972], ["Ga", 0.1667, 0.8333, 0.3972], ["Ga", 0.0, 0.0, 0.3972], ["Ga", 0.1667, 0.3333, 0.3972], ["Ga", 0.3333, 0.6667, 0.3972], ["Ga", 0.3333, 0.1667, 0.3972], ["Ga", 0.5, 0.5, 0.3972], ["Ga", 0.6667, 0.8333, 0.3972], ["Ga", 0.5, 0.0, 0.3972], ["Ga", 0.6667, 0.3333, 0.3972], ["Ga", 0.8333, 0.6667, 0.3972], ["Ga", 0.8333, 0.1667, 0.3972], ["N", 0.1667, 0.6667, 0.3828], ["N", 0.3333, 1.0, 0.3828], ["N", 0.1667, 0.1667, 0.3828], ["N", 0.3333, 0.5, 0.3828], ["N", 0.5, 0.8333, 0.3828], ["N", 0.5, 0.3333, 0.3828], ["N", 0.6667, 0.6667, 0.3828], ["N", 0.8333, 1.0, 0.3828], ["N", 0.6667, 0.1667, 0.3828], ["N", 0.8333, 0.5, 0.3828], ["N", 0.0, 0.8333, 0.3828], ["N", 1.0, 0.3333, 0.3828], ["H", 0.3333, 1.0, 0.3599], ["H", 0.1667, 0.1667, 0.3599], ["H", 0.3333, 0.5, 0.3599], ["H", 0.5, 0.8333, 0.3599], ["H", 0.6667, 0.6667, 0.3599], ["H", 0.6667, 0.1667, 0.3599], ["H", 0.8333, 0.5, 0.3599], ["H", 0.0, 0.8333, 0.3599], ["H", 1.0, 0.3333, 0.3599], ["Ga", 0.0009, 0.5046, 0.0009], ["Ga", 0.1676, 0.834, 0.9996], ["Ga", 0.0006, 0.004, 0.0009], ["Ga", 0.1681, 0.3384, 0.9996], ["Ga", 0.3355, 0.6694, 0.0008], ["Ga", 0.3331, 0.1696, 0.0005], ["Ga", 0.4987, 0.5038, 0.0006], ["Ga", 0.6669, 0.8338, 0.0016], ["Ga", 0.5005, 0.004, 0.0005], ["Ga", 0.6656, 0.3367, 0.9991], ["Ga", 0.8321, 0.6683, 0.0023], ["Ga", 0.8316, 0.1704, 0.0011], ["N", 0.1681, 0.67, 0.0148], ["N", 0.3327, 0.0016, 0.0139], ["N", 0.1676, 0.1699, 0.0145], ["N", 0.3336, 0.5027, 0.0152], ["N", 0.5021, 0.8388, 0.0147], ["N", 0.4997, 0.3364, 0.0142], ["N", 0.6656, 0.6679, 0.0154], ["N", 0.8327, 0.0027, 0.0144], ["N", 0.6651, 0.1703, 0.0143], ["N", 0.8319, 0.5008, 0.0149], ["N", 0.0019, 0.8365, 0.0136], ["N", 0.999, 0.3367, 0.0145], ["Ga", 0.167, 0.6671, 0.0586], ["Ga", 0.3333, 0.0001, 0.0583], ["Ga", 0.1672, 0.1676, 0.0584], ["Ga", 0.3333, 0.5001, 0.0587], ["Ga", 0.5001, 0.834, 0.0586], ["Ga", 0.5003, 0.3339, 0.0583], ["Ga", 0.666, 0.6664, 0.0591], ["Ga", 0.8332, 0.0004, 0.0586], ["Ga", 0.6665, 0.1673, 0.0584], ["Ga", 0.833, 0.4994, 0.0586], ["Ga", 0.0009, 0.834, 0.0584], ["Ga", 0.0004, 0.334, 0.0584], ["N", 0.0, 0.5, 0.0728], ["N", 0.1667, 0.8333, 0.0728], ["N", 0.0, 0.0, 0.0728], ["N", 0.1667, 0.3333, 0.0728], ["N", 0.3333, 0.6667, 0.0728], ["N", 0.3333, 0.1667, 0.0728], ["N", 0.5, 0.5, 0.0728], ["N", 0.6667, 0.8333, 0.0728], ["N", 0.5, 0.0, 0.0728], ["N", 0.6667, 0.3333, 0.0728], ["N", 0.8333, 0.6667, 0.0728], ["N", 0.8333, 0.1667, 0.0728], ["Ga", 0.0, 0.5, 0.1168], ["Ga", 0.1667, 0.8333, 0.1168], ["Ga", 0.0, 0.0, 0.1168], ["Ga", 0.1667, 0.3333, 0.1168], ["Ga", 0.3333, 0.6667, 0.1168], ["Ga", 0.3333, 0.1667, 0.1168], ["Ga", 0.5, 0.5, 0.1168], ["Ga", 0.6667, 0.8333, 0.1168], ["Ga", 0.5, 0.0, 0.1168], ["Ga", 0.6667, 0.3333, 0.1168], ["Ga", 0.8333, 0.6667, 0.1168], ["Ga", 0.8333, 0.1667, 0.1168], ["N", 0.1667, 0.6667, 0.1312], ["N", 0.3333, 1.0, 0.1312], ["N", 0.1667, 0.1667, 0.1312], ["N", 0.3333, 0.5, 0.1312], ["N", 0.5, 0.8333, 0.1312], ["N", 0.5, 0.3333, 0.1312], ["N", 0.6667, 0.6667, 0.1312], ["N", 0.8333, 1.0, 0.1312], ["N", 0.6667, 0.1667, 0.1312], ["N", 0.8333, 0.5, 0.1312], ["N", 0.0, 0.8333, 0.1312], ["N", 1.0, 0.3333, 0.1312], ["Ga", 0.1667, 0.6667, 0.1752], ["Ga", 0.3333, 1.0, 0.1752], ["Ga", 0.1667, 0.1667, 0.1752], ["Ga", 0.3333, 0.5, 0.1752], ["Ga", 0.5, 0.8333, 0.1752], ["Ga", 0.5, 0.3333, 0.1752], ["Ga", 0.6667, 0.6667, 0.1752], ["Ga", 0.8333, 1.0, 0.1752], ["Ga", 0.6667, 0.1667, 0.1752], ["Ga", 0.8333, 0.5, 0.1752], ["Ga", 0.0, 0.8333, 0.1752], ["Ga", 1.0, 0.3333, 0.1752], ["N", 0.0, 0.5, 0.1896], ["N", 0.1667, 0.8333, 0.1896], ["N", 0.0, 0.0, 0.1896], ["N", 0.1667, 0.3333, 0.1896], ["N", 0.3333, 0.6667, 0.1896], ["N", 0.3333, 0.1667, 0.1896], ["N", 0.5, 0.5, 0.1896], ["N", 0.6667, 0.8333, 0.1896], ["N", 0.5, 0.0, 0.1896], ["N", 0.6667, 0.3333, 0.1896], ["N", 0.8333, 0.6667, 0.1896], ["N", 0.8333, 0.1667, 0.1896], ["Ga", 0.0, 0.5, 0.2336], ["Ga", 0.1667, 0.8333, 0.2336], ["Ga", 0.0, 0.0, 0.2336], ["Ga", 0.1667, 0.3333, 0.2336], ["Ga", 0.3333, 0.6667, 0.2336], ["Ga", 0.3333, 0.1667, 0.2336], ["Ga", 0.5, 0.5, 0.2336], ["Ga", 0.6667, 0.8333, 0.2336], ["Ga", 0.5, 0.0, 0.2336], ["Ga", 0.6667, 0.3333, 0.2336], ["Ga", 0.8333, 0.6667, 0.2336], ["Ga", 0.8333, 0.1667, 0.2336], ["N", 0.1667, 0.6667, 0.2479], ["N", 0.3333, 1.0, 0.2479], ["N", 0.1667, 0.1667, 0.2479], ["N", 0.3333, 0.5, 0.2479], ["N", 0.5, 0.8333, 0.2479], ["N", 0.5, 0.3333, 0.2479], ["N", 0.6667, 0.6667, 0.2479], ["N", 0.8333, 1.0, 0.2479], ["N", 0.6667, 0.1667, 0.2479], ["N", 0.8333, 0.5, 0.2479], ["N", 0.0, 0.8333, 0.2479], ["N", 1.0, 0.3333, 0.2479], ["H", 0.3333, 1.0, 0.2709], ["H", 0.1667, 0.1667, 0.2709], ["H", 0.3333, 0.5, 0.2709], ["H", 0.5, 0.8333, 0.2709], ["H", 0.6667, 0.6667, 0.2709], ["H", 0.6667, 0.1667, 0.2709], ["H", 0.8333, 0.5, 0.2709], ["H", 0.0, 0.8333, 0.2709], ["H", 1.0, 0.3333, 0.2709], ["O", 0.6879, 0.6803, 0.8534], ["Hf", 0.161, 0.65, 0.6984], ["Hf", 0.6814, 0.1848, 0.9289], ["Hf", 0.0623, 0.9551, 0.8197], ["Hf", 0.8242, 0.0039, 0.7007], ["O", 0.4806, 0.9711, 0.6704], ["O", 0.3533, 0.852, 0.9095], ["N", 0.4246, 0.6167, 0.8382], ["Hf", 0.6194, 0.7494, 0.8139], ["O", 0.471, 0.6806, 0.7754], ["O", 0.2035, 0.3352, 0.6738], ["Hf", 0.8601, 0.3289, 0.6982], ["O", 0.6711, 0.0103, 0.9092], ["O", 0.5085, 0.0116, 0.9568], ["Hf", 0.3873, 0.772, 0.866], ["Ga", 0.5109, 0.8324, 0.687], ["Hf", 0.5001, 0.5347, 0.8697], ["O", 0.4989, 0.3672, 0.7277], ["O", 0.8239, 0.1579, 0.6715], ["Hf", 0.8803, 0.7193, 0.868], ["O", 0.8907, 0.1916, 0.7246], ["N", 0.666, 0.3396, 0.9559], ["O", 0.0025, 0.5502, 0.9599], ["N", 0.8157, 0.8164, 0.9062], ["N", 0.2798, 0.412, 0.7869], ["Ga", 0.0055, 0.4801, 0.8887], ["N", 0.0304, 0.4698, 0.7298], ["O", 0.659, 0.5243, 0.9115], ["N", 0.9569, 0.9572, 0.8582], ["O", 0.9574, 0.6301, 0.8993], ["N", 0.502, 0.4831, 0.6739], ["Hf", 0.8359, 0.7307, 0.7624], ["N", 0.3383, 0.6672, 0.6756], ["Hf", 0.3072, 0.286, 0.8163], ["N", 0.6538, 0.5934, 0.7909], ["N", 0.2821, 0.8066, 0.7288], ["O", 0.1382, 0.9314, 0.7791], ["O", 0.014, 0.8238, 0.7294], ["Hf", 0.3003, 0.5004, 0.9312], ["O", 0.7441, 0.3794, 0.7286], ["Hf", 0.5109, 0.8389, 0.9345], ["O", 0.8398, 0.3536, 0.9098], ["Hf", 0.3022, 0.2603, 0.706], ["Ga", 0.9996, 0.1966, 0.9438], ["Ga", 0.12, 0.1206, 0.8742], ["N", 0.9631, 0.6442, 0.7772], ["O", 0.8334, 0.1356, 0.8439], ["N", 0.8259, 0.5408, 0.8417], ["O", 0.8701, 0.9348, 0.7429], ["Hf", 0.7875, 0.976, 0.8751], ["N", 0.1766, 0.556, 0.9069], ["O", 0.986, 0.419, 0.8507], ["Hf", 0.4533, 0.1464, 0.8594], ["Hf", 0.0131, 0.5909, 0.8228], ["O", 0.4603, 0.3077, 0.7851], ["O", 0.0525, 0.7851, 0.8397], ["O", 0.5296, 0.0685, 0.726], ["Ga", 0.8333, 0.0078, 0.7764], ["O", 0.6021, 0.8788, 0.7236], ["O", 0.1016, 0.145, 0.8047], ["O", 0.176, 0.2899, 0.8537], ["O", 0.7015, 0.3505, 0.6727], ["Hf", 0.3437, 0.9878, 0.7], ["Hf", 0.3206, 0.0063, 0.9292], ["Ga", 0.9811, 0.9522, 0.9225], ["Hf", 0.0205, 0.2851, 0.8252], ["O", 0.2545, 0.0964, 0.8438], ["N", 0.9752, 0.984, 0.6777], ["O", 0.0039, 0.4869, 0.6713], ["O", 0.9968, 0.0292, 0.9597], ["O", 0.3758, 0.397, 0.905], ["N", 0.1607, 0.3458, 0.9577], ["Hf", 0.8337, 0.518, 0.9348], ["Hf", 0.4847, 0.8951, 0.7587], ["O", 0.8167, 0.6637, 0.9605], ["O", 0.6742, 0.8557, 0.6704], ["N", 0.4931, 0.174, 0.9058], ["N", 0.1552, 0.8162, 0.6756], ["O", 0.6287, 0.2294, 0.8365], ["O", 0.4157, 0.9556, 0.8537], ["Hf", 0.6565, 0.4289, 0.817], ["O", 0.8587, 0.8654, 0.7992], ["O", 0.3363, 0.1474, 0.6729], ["N", 0.4834, 0.3667, 0.8466], ["N", 0.9019, 0.1988, 0.785], ["Ga", 0.9004, 0.4624, 0.7609], ["N", 0.3124, 0.1042, 0.7317], ["Hf", 0.538, 0.2222, 0.751], ["O", 0.166, 0.023, 0.9068], ["Ga", 0.1546, 0.7787, 0.7623], ["O", 0.5163, 0.0738, 0.7825], ["O", 0.1301, 0.1888, 0.736], ["O", 0.8349, 0.6582, 0.6738], ["Ga", 0.1223, 0.0177, 0.7443], ["O", 0.2159, 0.6663, 0.8406], ["Ga", 0.1797, 0.6728, 0.9396], ["Hf", 0.2874, 0.5973, 0.8024], ["O", 0.6939, 0.6296, 0.7309], ["O", 0.3004, 0.7765, 0.7855], ["O", 0.9837, 0.1245, 0.905], ["Ga", 0.6932, 0.6918, 0.9358], ["O", 0.7326, 0.3336, 0.7845], ["N", 0.0679, 0.4624, 0.7945], ["O", 0.6495, 0.8091, 0.9596], ["O", 0.8301, 0.1764, 0.9586], ["Ga", 0.9932, 0.8284, 0.6873], ["Hf", 0.0689, 0.3263, 0.754], ["Hf", 0.472, 0.4963, 0.7618], ["O", 0.1854, 0.8388, 0.9566], ["Ga", 0.3573, 0.5142, 0.6855], ["O", 0.3256, 0.4593, 0.726], ["Hf", 0.7011, 0.1392, 0.8066], ["Hf", 0.6673, 0.4963, 0.6966], ["N", 0.6484, 0.9362, 0.7914], ["Hf", 0.4946, 0.3434, 0.9324], ["O", 0.3518, 0.1676, 0.9582], ["O", 0.4938, 0.5051, 0.9582], ["O", 0.4813, 0.6867, 0.9034], ["O", 0.609, 0.8686, 0.8534], ["N", 0.3414, 0.6789, 0.9586]]}, "structure_after_r2scan": {"lattice_angstrom": [[9.567, 5.524, 0.0], [-9.567, 5.524, 0.0], [0.0, 0.0, 44.481]], "sites_fractional": [["Ga", 0.9999, 0.4957, 0.6292], ["Ga", 0.1654, 0.8287, 0.632], ["Ga", 0.9974, 0.9984, 0.6342], ["Ga", 0.1694, 0.3287, 0.632], ["Ga", 0.3339, 0.6651, 0.6301], ["Ga", 0.3334, 0.1622, 0.6309], ["Ga", 0.5029, 0.4946, 0.6312], ["Ga", 0.6709, 0.8329, 0.6289], ["Ga", 0.4987, 0.9961, 0.629], ["Ga", 0.6696, 0.3305, 0.6309], ["Ga", 0.834, 0.663, 0.6303], ["Ga", 0.8318, 0.1616, 0.6298], ["N", 0.1671, 0.6638, 0.6162], ["N", 0.331, 0.9951, 0.6161], ["N", 0.1657, 0.1617, 0.6173], ["N", 0.3351, 0.4978, 0.6167], ["N", 0.5008, 0.8298, 0.6156], ["N", 0.5016, 0.3278, 0.6164], ["N", 0.668, 0.6638, 0.6163], ["N", 0.8361, 0.9992, 0.6155], ["N", 0.6659, 0.1636, 0.6161], ["N", 0.8345, 0.4977, 0.6157], ["N", 0.9998, 0.8322, 0.6173], ["N", 0.0022, 0.3289, 0.6167], ["Ga", 0.167, 0.667, 0.5724], ["Ga", 0.3324, 0.9993, 0.5725], ["Ga", 0.1659, 0.1655, 0.5733], ["Ga", 0.3334, 0.4995, 0.5728], ["Ga", 0.5, 0.8327, 0.572], ["Ga", 0.5001, 0.3324, 0.5727], ["Ga", 0.6668, 0.6661, 0.5725], ["Ga", 0.8347, 0.0002, 0.5723], ["Ga", 0.6666, 0.1667, 0.5723], ["Ga", 0.8333, 0.5, 0.5722], ["Ga", 0.0002, 0.834, 0.5733], ["Ga", 0.0009, 0.3326, 0.5727], ["N", 0.0, 0.5, 0.558], ["N", 0.1667, 0.8333, 0.558], ["N", 0.0, 0.0, 0.558], ["N", 0.1667, 0.3333, 0.558], ["N", 0.3333, 0.6667, 0.558], ["N", 0.3333, 0.1667, 0.558], ["N", 0.5, 0.5, 0.558], ["N", 0.6667, 0.8333, 0.558], ["N", 0.5, 0.0, 0.558], ["N", 0.6667, 0.3333, 0.558], ["N", 0.8333, 0.6667, 0.558], ["N", 0.8333, 0.1667, 0.558], ["Ga", 0.0, 0.5, 0.514], ["Ga", 0.1667, 0.8333, 0.514], ["Ga", 0.0, 0.0, 0.514], ["Ga", 0.1667, 0.3333, 0.514], ["Ga", 0.3333, 0.6667, 0.514], ["Ga", 0.3333, 0.1667, 0.514], ["Ga", 0.5, 0.5, 0.514], ["Ga", 0.6667, 0.8333, 0.514], ["Ga", 0.5, 0.0, 0.514], ["Ga", 0.6667, 0.3333, 0.514], ["Ga", 0.8333, 0.6667, 0.514], ["Ga", 0.8333, 0.1667, 0.514], ["N", 0.1667, 0.6667, 0.4996], ["N", 0.3333, 1.0, 0.4996], ["N", 0.1667, 0.1667, 0.4996], ["N", 0.3333, 0.5, 0.4996], ["N", 0.5, 0.8333, 0.4996], ["N", 0.5, 0.3333, 0.4996], ["N", 0.6667, 0.6667, 0.4996], ["N", 0.8333, 1.0, 0.4996], ["N", 0.6667, 0.1667, 0.4996], ["N", 0.8333, 0.5, 0.4996], ["N", 0.0, 0.8333, 0.4996], ["N", 1.0, 0.3333, 0.4996], ["Ga", 0.1667, 0.6667, 0.4556], ["Ga", 0.3333, 1.0, 0.4556], ["Ga", 0.1667, 0.1667, 0.4556], ["Ga", 0.3333, 0.5, 0.4556], ["Ga", 0.5, 0.8333, 0.4556], ["Ga", 0.5, 0.3333, 0.4556], ["Ga", 0.6667, 0.6667, 0.4556], ["Ga", 0.8333, 1.0, 0.4556], ["Ga", 0.6667, 0.1667, 0.4556], ["Ga", 0.8333, 0.5, 0.4556], ["Ga", 0.0, 0.8333, 0.4556], ["Ga", 1.0, 0.3333, 0.4556], ["N", 0.0, 0.5, 0.4412], ["N", 0.1667, 0.8333, 0.4412], ["N", 0.0, 0.0, 0.4412], ["N", 0.1667, 0.3333, 0.4412], ["N", 0.3333, 0.6667, 0.4412], ["N", 0.3333, 0.1667, 0.4412], ["N", 0.5, 0.5, 0.4412], ["N", 0.6667, 0.8333, 0.4412], ["N", 0.5, 0.0, 0.4412], ["N", 0.6667, 0.3333, 0.4412], ["N", 0.8333, 0.6667, 0.4412], ["N", 0.8333, 0.1667, 0.4412], ["Ga", 0.0, 0.5, 0.3972], ["Ga", 0.1667, 0.8333, 0.3972], ["Ga", 0.0, 0.0, 0.3972], ["Ga", 0.1667, 0.3333, 0.3972], ["Ga", 0.3333, 0.6667, 0.3972], ["Ga", 0.3333, 0.1667, 0.3972], ["Ga", 0.5, 0.5, 0.3972], ["Ga", 0.6667, 0.8333, 0.3972], ["Ga", 0.5, 0.0, 0.3972], ["Ga", 0.6667, 0.3333, 0.3972], ["Ga", 0.8333, 0.6667, 0.3972], ["Ga", 0.8333, 0.1667, 0.3972], ["N", 0.1667, 0.6667, 0.3828], ["N", 0.3333, 1.0, 0.3828], ["N", 0.1667, 0.1667, 0.3828], ["N", 0.3333, 0.5, 0.3828], ["N", 0.5, 0.8333, 0.3828], ["N", 0.5, 0.3333, 0.3828], ["N", 0.6667, 0.6667, 0.3828], ["N", 0.8333, 1.0, 0.3828], ["N", 0.6667, 0.1667, 0.3828], ["N", 0.8333, 0.5, 0.3828], ["N", 0.0, 0.8333, 0.3828], ["N", 1.0, 0.3333, 0.3828], ["H", 0.3333, 1.0, 0.3599], ["H", 0.1667, 0.1667, 0.3599], ["H", 0.3333, 0.5, 0.3599], ["H", 0.5, 0.8333, 0.3599], ["H", 0.6667, 0.6667, 0.3599], ["H", 0.6667, 0.1667, 0.3599], ["H", 0.8333, 0.5, 0.3599], ["H", 0.0, 0.8333, 0.3599], ["H", 1.0, 0.3333, 0.3599], ["Ga", 0.0003, 0.5054, 0.0006], ["Ga", 0.1672, 0.8345, 0.9993], ["Ga", 0.0001, 0.0044, 0.0005], ["Ga", 0.1679, 0.3389, 0.9992], ["Ga", 0.3351, 0.6699, 0.0003], ["Ga", 0.3327, 0.1699, 0.0001], ["Ga", 0.4983, 0.5042, 0.0002], ["Ga", 0.6663, 0.8343, 0.0013], ["Ga", 0.5003, 0.0044, 1.0], ["Ga", 0.6652, 0.3372, 0.9985], ["Ga", 0.8317, 0.6689, 0.0019], ["Ga", 0.831, 0.1708, 0.0007], ["N", 0.1677, 0.6705, 0.0148], ["N", 0.3327, 0.0021, 0.0138], ["N", 0.1673, 0.1702, 0.0144], ["N", 0.3334, 0.5032, 0.0151], ["N", 0.5018, 0.8393, 0.0146], ["N", 0.4992, 0.3367, 0.014], ["N", 0.6653, 0.6685, 0.0153], ["N", 0.8323, 0.0031, 0.0144], ["N", 0.6648, 0.1707, 0.0142], ["N", 0.8317, 0.5016, 0.0147], ["N", 0.0016, 0.8371, 0.0136], ["N", 0.9987, 0.3374, 0.0144], ["Ga", 0.1669, 0.6672, 0.0584], ["Ga", 0.3333, 0.0002, 0.058], ["Ga", 0.1673, 0.1677, 0.0582], ["Ga", 0.3332, 0.5001, 0.0584], ["Ga", 0.5001, 0.8342, 0.0584], ["Ga", 0.5002, 0.334, 0.058], ["Ga", 0.6659, 0.6664, 0.0588], ["Ga", 0.8331, 0.0004, 0.0584], ["Ga", 0.6664, 0.1674, 0.0582], ["Ga", 0.8329, 0.4994, 0.0584], ["Ga", 0.0008, 0.8341, 0.0581], ["Ga", 0.0003, 0.3342, 0.0582], ["N", 0.0, 0.5, 0.0728], ["N", 0.1667, 0.8333, 0.0728], ["N", 0.0, 0.0, 0.0728], ["N", 0.1667, 0.3333, 0.0728], ["N", 0.3333, 0.6667, 0.0728], ["N", 0.3333, 0.1667, 0.0728], ["N", 0.5, 0.5, 0.0728], ["N", 0.6667, 0.8333, 0.0728], ["N", 0.5, 0.0, 0.0728], ["N", 0.6667, 0.3333, 0.0728], ["N", 0.8333, 0.6667, 0.0728], ["N", 0.8333, 0.1667, 0.0728], ["Ga", 0.0, 0.5, 0.1168], ["Ga", 0.1667, 0.8333, 0.1168], ["Ga", 0.0, 0.0, 0.1168], ["Ga", 0.1667, 0.3333, 0.1168], ["Ga", 0.3333, 0.6667, 0.1168], ["Ga", 0.3333, 0.1667, 0.1168], ["Ga", 0.5, 0.5, 0.1168], ["Ga", 0.6667, 0.8333, 0.1168], ["Ga", 0.5, 0.0, 0.1168], ["Ga", 0.6667, 0.3333, 0.1168], ["Ga", 0.8333, 0.6667, 0.1168], ["Ga", 0.8333, 0.1667, 0.1168], ["N", 0.1667, 0.6667, 0.1312], ["N", 0.3333, 1.0, 0.1312], ["N", 0.1667, 0.1667, 0.1312], ["N", 0.3333, 0.5, 0.1312], ["N", 0.5, 0.8333, 0.1312], ["N", 0.5, 0.3333, 0.1312], ["N", 0.6667, 0.6667, 0.1312], ["N", 0.8333, 1.0, 0.1312], ["N", 0.6667, 0.1667, 0.1312], ["N", 0.8333, 0.5, 0.1312], ["N", 0.0, 0.8333, 0.1312], ["N", 1.0, 0.3333, 0.1312], ["Ga", 0.1667, 0.6667, 0.1752], ["Ga", 0.3333, 1.0, 0.1752], ["Ga", 0.1667, 0.1667, 0.1752], ["Ga", 0.3333, 0.5, 0.1752], ["Ga", 0.5, 0.8333, 0.1752], ["Ga", 0.5, 0.3333, 0.1752], ["Ga", 0.6667, 0.6667, 0.1752], ["Ga", 0.8333, 1.0, 0.1752], ["Ga", 0.6667, 0.1667, 0.1752], ["Ga", 0.8333, 0.5, 0.1752], ["Ga", 0.0, 0.8333, 0.1752], ["Ga", 1.0, 0.3333, 0.1752], ["N", 0.0, 0.5, 0.1896], ["N", 0.1667, 0.8333, 0.1896], ["N", 0.0, 0.0, 0.1896], ["N", 0.1667, 0.3333, 0.1896], ["N", 0.3333, 0.6667, 0.1896], ["N", 0.3333, 0.1667, 0.1896], ["N", 0.5, 0.5, 0.1896], ["N", 0.6667, 0.8333, 0.1896], ["N", 0.5, 0.0, 0.1896], ["N", 0.6667, 0.3333, 0.1896], ["N", 0.8333, 0.6667, 0.1896], ["N", 0.8333, 0.1667, 0.1896], ["Ga", 0.0, 0.5, 0.2336], ["Ga", 0.1667, 0.8333, 0.2336], ["Ga", 0.0, 0.0, 0.2336], ["Ga", 0.1667, 0.3333, 0.2336], ["Ga", 0.3333, 0.6667, 0.2336], ["Ga", 0.3333, 0.1667, 0.2336], ["Ga", 0.5, 0.5, 0.2336], ["Ga", 0.6667, 0.8333, 0.2336], ["Ga", 0.5, 0.0, 0.2336], ["Ga", 0.6667, 0.3333, 0.2336], ["Ga", 0.8333, 0.6667, 0.2336], ["Ga", 0.8333, 0.1667, 0.2336], ["N", 0.1667, 0.6667, 0.2479], ["N", 0.3333, 1.0, 0.2479], ["N", 0.1667, 0.1667, 0.2479], ["N", 0.3333, 0.5, 0.2479], ["N", 0.5, 0.8333, 0.2479], ["N", 0.5, 0.3333, 0.2479], ["N", 0.6667, 0.6667, 0.2479], ["N", 0.8333, 1.0, 0.2479], ["N", 0.6667, 0.1667, 0.2479], ["N", 0.8333, 0.5, 0.2479], ["N", 0.0, 0.8333, 0.2479], ["N", 1.0, 0.3333, 0.2479], ["H", 0.3333, 1.0, 0.2709], ["H", 0.1667, 0.1667, 0.2709], ["H", 0.3333, 0.5, 0.2709], ["H", 0.5, 0.8333, 0.2709], ["H", 0.6667, 0.6667, 0.2709], ["H", 0.6667, 0.1667, 0.2709], ["H", 0.8333, 0.5, 0.2709], ["H", 0.0, 0.8333, 0.2709], ["H", 1.0, 0.3333, 0.2709], ["O", 0.6863, 0.683, 0.8528], ["Hf", 0.1603, 0.6477, 0.6983], ["Hf", 0.6801, 0.1857, 0.9288], ["Hf", 0.063, 0.9595, 0.8194], ["Hf", 0.8243, 0.0046, 0.7007], ["O", 0.478, 0.9709, 0.6703], ["O", 0.3528, 0.8534, 0.9092], ["N", 0.4237, 0.6186, 0.8377], ["Hf", 0.6194, 0.7501, 0.8128], ["O", 0.47, 0.6817, 0.7749], ["O", 0.2054, 0.3376, 0.6733], ["Hf", 0.8598, 0.3282, 0.6984], ["O", 0.6692, 0.0109, 0.909], ["O", 0.5082, 0.0118, 0.9568], ["Hf", 0.3871, 0.7765, 0.8653], ["Ga", 0.5099, 0.8336, 0.6872], ["Hf", 0.4993, 0.5377, 0.8693], ["O", 0.4993, 0.3675, 0.7275], ["O", 0.8239, 0.1578, 0.6713], ["Hf", 0.8791, 0.7218, 0.8675], ["O", 0.8923, 0.1922, 0.7243], ["N", 0.665, 0.3406, 0.9556], ["O", 0.0007, 0.551, 0.9598], ["N", 0.8122, 0.8159, 0.906], ["N", 0.2795, 0.414, 0.7858], ["Ga", 0.0037, 0.4817, 0.8886], ["N", 0.0299, 0.4701, 0.7296], ["O", 0.6579, 0.5237, 0.9114], ["N", 0.9549, 0.9594, 0.858], ["O", 0.9566, 0.6311, 0.8988], ["N", 0.5027, 0.4818, 0.6736], ["Hf", 0.8397, 0.7338, 0.7625], ["N", 0.3384, 0.6683, 0.6749], ["Hf", 0.3065, 0.2893, 0.8158], ["N", 0.6528, 0.5952, 0.7901], ["N", 0.2809, 0.8056, 0.7284], ["O", 0.13, 0.93, 0.7784], ["O", 0.0133, 0.8222, 0.7287], ["Hf", 0.2984, 0.5006, 0.9308], ["O", 0.7417, 0.3753, 0.7285], ["Hf", 0.5098, 0.8401, 0.934], ["O", 0.837, 0.3539, 0.9095], ["Hf", 0.3037, 0.2625, 0.7056], ["Ga", 0.9982, 0.1969, 0.9438], ["Ga", 0.1164, 0.1225, 0.8742], ["N", 0.9645, 0.6452, 0.7767], ["O", 0.8304, 0.1369, 0.8439], ["N", 0.8266, 0.5445, 0.8414], ["O", 0.8766, 0.9405, 0.7428], ["Hf", 0.7837, 0.9775, 0.8747], ["N", 0.1748, 0.557, 0.9069], ["O", 0.9864, 0.4227, 0.8505], ["Hf", 0.4522, 0.1512, 0.8593], ["Hf", 0.0137, 0.5955, 0.8227], ["O", 0.459, 0.3092, 0.785], ["O", 0.05, 0.7876, 0.8392], ["O", 0.5263, 0.0682, 0.7258], ["Ga", 0.8346, 0.0105, 0.7765], ["O", 0.6022, 0.8802, 0.7234], ["O", 0.0994, 0.1488, 0.8042], ["O", 0.1726, 0.291, 0.8536], ["O", 0.702, 0.3506, 0.6722], ["Hf", 0.3399, 0.9859, 0.7], ["Hf", 0.3183, 0.0068, 0.9287], ["Ga", 0.9778, 0.9516, 0.9222], ["Hf", 0.0174, 0.2864, 0.8254], ["O", 0.2543, 0.0988, 0.8427], ["N", 0.9716, 0.9805, 0.677], ["O", 0.0038, 0.4858, 0.6709], ["O", 0.9948, 0.0295, 0.9596], ["O", 0.3732, 0.3971, 0.9047], ["N", 0.1609, 0.3454, 0.9574], ["Hf", 0.8323, 0.5196, 0.9344], ["Hf", 0.4845, 0.8959, 0.7587], ["O", 0.8158, 0.6647, 0.9604], ["O", 0.6725, 0.8571, 0.67], ["N", 0.4917, 0.1751, 0.9061], ["N", 0.1528, 0.8134, 0.6751], ["O", 0.6261, 0.2314, 0.8364], ["O", 0.4162, 0.9605, 0.8534], ["Hf", 0.6567, 0.4322, 0.8169], ["O", 0.8568, 0.8668, 0.7992], ["O", 0.3326, 0.1453, 0.6725], ["N", 0.4819, 0.3691, 0.8463], ["N", 0.8987, 0.2004, 0.7847], ["Ga", 0.903, 0.462, 0.7618], ["N", 0.309, 0.1039, 0.7313], ["Hf", 0.5373, 0.2222, 0.751], ["O", 0.1639, 0.023, 0.9065], ["Ga", 0.1538, 0.7802, 0.7617], ["O", 0.5167, 0.0747, 0.7822], ["O", 0.1328, 0.194, 0.7353], ["O", 0.8333, 0.6554, 0.673], ["Ga", 0.1171, 0.019, 0.7435], ["O", 0.217, 0.671, 0.84], ["Ga", 0.1785, 0.6737, 0.9395], ["Hf", 0.2878, 0.5996, 0.8019], ["O", 0.7022, 0.6313, 0.7304], ["O", 0.3, 0.7791, 0.785], ["O", 0.9814, 0.1248, 0.905], ["Ga", 0.6911, 0.6921, 0.9357], ["O", 0.7326, 0.3366, 0.7848], ["N", 0.0666, 0.4627, 0.7942], ["O", 0.6474, 0.8105, 0.9595], ["O", 0.8292, 0.1775, 0.9585], ["Ga", 0.9907, 0.8257, 0.6871], ["Hf", 0.0686, 0.3273, 0.7543], ["Hf", 0.4714, 0.4965, 0.7615], ["O", 0.1855, 0.8405, 0.9567], ["Ga", 0.36, 0.5167, 0.6852], ["O", 0.3299, 0.4641, 0.7253], ["Hf", 0.6984, 0.1389, 0.8069], ["Hf", 0.6679, 0.4947, 0.6968], ["N", 0.6485, 0.937, 0.7909], ["Hf", 0.4918, 0.3432, 0.9318], ["O", 0.3501, 0.1685, 0.958], ["O", 0.4931, 0.5065, 0.9581], ["O", 0.4804, 0.6874, 0.9034], ["O", 0.6065, 0.8711, 0.8529], ["N", 0.3401, 0.6798, 0.9584]]}, "definitions": "The barrier for holes is the channel's valence edge less the insulator's, and that for electrons is the insulator's conduction edge less the channel's. By our own rule, the glass's valence edge passes over one filled level for every 20 anions, which in oxides usually puts it 0.2 to 0.7 eV under the highest, and with nitrogen can put it further. Its conduction edge passes over up to as many empty levels that are spread over fewer than ten atoms.", "run_times": ["r²SCAN and HSE06 on the channel's crystal (4 atoms): 11 s on 16 vCPUs (Intel Xeon).", "melt, quench and vibrations of the glass with PET-MAD, 6 runs (107 atoms): 1,888 to 2,049 s each on 4 vCPUs (AMD EPYC).", "r²SCAN relaxation of the glass in the DFT code, 6 runs (107 atoms): 468 to 764 s each on 16 vCPUs (Intel Xeon).", "levels of the glass in the DFT code, once with HSE06 and twice with dielectric-dependent PBE0, 6 runs (107 atoms): 777 to 1,648 s each on 16 vCPUs (Intel Xeon).", "melt and quench of the insulator on the channel with PET-MAD, 10 runs (288 atoms): 1,226 to 1,923 s each on 16 vCPUs (AMD EPYC, Intel Xeon).", "r²SCAN relaxation of the stack in the DFT code, 10 runs (378 atoms): 568 to 1,302 s each on 16 vCPUs (Intel Xeon)."]}